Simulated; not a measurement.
{"formula": "Co3Ir", "space_group": "Pnma", "property": "Bader charges", "method": {"name": "r²SCAN, with Bader's analysis of the density", "program": "our DFT code", "known_error": "In our tests on over 100 crystals, our DFT code's and VASP's mean charges of an element differed by 0.01 e in the median, and by about 0.3 e at most, in perchlorates, where our DFT code's match a calculation with all the electrons."}, "notes": ["A Bader charge is not an oxidation state: in a salt it's usually smaller, and in an alloy it also counts how the atoms share the space.", "Our own script averages the atoms' charges, and gives any maximum of the density on a bond between two like atoms of a non-metal or metalloid to those atoms.", "Electrons between the atoms, as in an electride, count as an atom's unless the density has a maximum there.", "The values leave out spin–orbit coupling.", "The remaining notes are on the crystal's structure and ground state.", "r²SCAN puts the magnetic metals Cr, Fe and Co too low in energy beside many of their compounds, so one that has been made can seem unstable, most of all where that element is among its competing phases.", "r²SCAN can give a metal moments that are too large, or that the real one lacks, and can choose the wrong order."], "structure": {"cell": {"a": 4.485, "b": 8.284, "c": 5.098}, "sites": [["Co", "4c", 0.0783, 0.25, 0.1285], ["Co", "8d", 0.2454, 0.5048, 0.8704], ["Ir", "4c", 0.0737, 0.25, 0.6223]], "relaxed_in": "r²SCAN", "starting_structure": "a calculated one from the Alexandria database"}, "values": {"mean_charges_e": {"Co": 0.22, "Ir": -0.65}, "mean_basin_volumes_Å3": {"Co": 10.4, "Ir": 16.1}}, "ground_state": {"method": "r²SCAN", "program": "our DFT code", "energy_above_hull_meV_per_atom": 15, "magnetic_order": "ferromagnetic"}, "run_times": {"this_property": ["Our DFT code, r²SCAN single point with Bader charges (16 atoms, 448 k-points, spin-polarised): 61 s on 16 vCPUs (AMD EPYC)."]}}